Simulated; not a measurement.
{"formula": "HfNi", "space_group": "Cmcm", "property": "optical response and colour of a metal", "method": {"name": "r²SCAN", "program": "dft", "known_error": "In our tests on 21 metals, its reflectance near 633 nm missed the measured one by 4 percentage points in the median, but by 19 to 28 in copper, TiN and AuAl₂, and in an earlier test by 38 in VN."}, "notes": ["The spectrum is that of independent particles, without local fields or spin–orbit coupling. The free electrons' damping isn't calculated, but taken as 0.1 eV. The transitions between bands are smeared by 0.1 eV, and their lifetimes, which would smooth peaks and dips, are left out.", "A reflectance is a flat surface's at normal incidence, and the colour is that of its mirror reflection in daylight. They and ε are means over polarisations. The film is free-standing and has that mean ε, and the sunlight is AM1.5G. The sphere is far smaller than the wavelength, and a value for a range is a mean over photon energy.", "The lowest plasmon is taken as the first energy at which ε₁ rises through zero with an ε₂ under 2, or under 5 if that zero is sharp. The strongest peak of energy loss can lie far higher. Over 8 eV ε₁ often grazes zero, so the plasmon can be many eV wide, and another zero could have counted. Its energy hasn't been tested against measurement."], "values": {"unscreened_plasma_energy_of_free_electrons_eV": 3.88, "least_unscreened_plasma_energy_over_polarisations_eV": 3.55, "polarisation_of_plasmon_and_onset": "along a", "lowest_plasmon_eV": 15.93, "interband_onset_eV": null, "reflectance_percent": {"450 nm": 50, "550 nm": 52, "633 nm": 55, "650 nm": 55}, "permittivity_at_633_nm": {"ε1": -0.93, "ε2": 19}, "interband_ε2": {"0.5 eV": 55, "0.75 eV": 59, "1 eV": 47, "1.25 eV": 34, "1.5 eV": 26, "2 eV": 18, "3 eV": 13, "5 eV": 10}, "plasmonic_quality_−ε1/ε2_at_633_nm": 0.05, "colour_CIELAB": {"L*": 78, "a*": 0, "b*": 2, "C*": 2}, "sunlight_absorbed_by_an_opaque_piece_percent": 41, "daylight_through_a_10_nm_film_percent": 24, "width_of_hyperbolic_range_eV": 0.0, "absorption_of_a_small_sphere_in_water_um2_per_um3": {"400 to 700 nm": 16, "700 to 1350 nm": 5.0}, "mean_interband_ε2_from_800_to_2500_nm": 45}, "structure": {"cell": {"a": 3.214, "b": 9.832, "c": 4.046}, "sites": [["Hf", "4c", 0, 0.1395, 0.25], ["Ni", "4c", 0, 0.4163, 0.25]], "relaxed_in": "r²SCAN", "starting_structure": "a calculated one from the Materials Project"}, "ground_state": {"method": "r²SCAN", "program": "dft", "energy_above_hull_meV_per_atom": 0, "magnetic_order": "none"}, "notes_on_the_results": {"notes": ["The free electrons' plasma energy is 3.88 eV (4.3 along a, 3.7 along b and 3.6 along c). The plasmon is given for light polarised along a, where the crystal conducts best. That polarisation's ε₁ first rises through zero at 3.15 eV, but with an ε₂ of 11 that is too damped to count as a plasmon. The lowest zero that is sharp, or has little loss, is the plasmon at 15.93 eV.", "Up to 8 eV, the mean ε₂ of the transitions between bands has a local peak of 59 at 0.7 eV. For light polarised along a, the ε₂ of the transitions between bands is already over 1 at 0.3 eV, the lowest energy that is looked at, so no onset is given. A clear window, in which it stays under 1 just above the plasmon, is looked for only where the plasmon lies under 5 eV.", "At 633 nm, by axis, ε is −10 + 20i along a, 2.1 + 17i along b and 5.2 + 19i along c. Depending on the polarisation, it reflects 65% along a, 49% along b and 49% along c, a contrast of 16 points.", "The absorption of a small sphere of it in water has no strong, clear peak between 0.5 and 5 eV, but rises to 50 μm² per μm³ by 5 eV. The sphere's plasmon needs ε₁ near −3.5 and a small ε₂.", "From 1.64 eV to 3.14 eV, ε₁ is negative for one polarisation and positive for another, and that is the widest of several such stretches. But to count as hyperbolic it has to be larger in size than ε₂ in both, and no such range is 0.05 eV wide. Within that stretch it comes nearest at 1.92 eV, where ε is −11 + 22i along a, 1.6 + 17i along b and 5.3 + 19i along c."]}, "run_times": {"this_property": ["r²SCAN single point with independent-particle optics (4 atoms, 900 k-points, 40 empty bands): 8.4 min on 4 vCPUs (AMD EPYC)."]}}